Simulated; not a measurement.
{"subject": "A step of wet etching: the Ge–Cl bond of Ge(OH)₃–Cl, attacked in water by H₂O₂, keeping its O–O bond, with 3 further water molecules", "context": "The molecule can be a dissolved product of etching. The etchant is met in peroxide baths. Clusters and etchants are crossed systematically, so this needn't be a workable etch, and one step's rate isn't a film's etch rate.", "cluster_smiles": "[OH][Ge:1]([OH])([OH])[Cl:2]", "etchant_smiles": "[OH:3]O", "numbered_atoms": "1 is the centre, 2 leaves it, and 3 or an atom like it attacks. Protons on N, O, S and halogens are free to move, so the names are of the starting forms.", "total_charge": 0, "method": {"search": "A learned potential (OrbMol-v2), with a correction for the solvent that we fitted to DFT, searched at random for the complexes, intermediates and saddles, with protons passing directly or by way of the other molecules. It kept only paths on which the named etchant breaks the named bond, though a water may bind the centre too, and which leave the cluster's other bonds whole. So an attack by another of the molecules, on another bond or on a capping group may be faster. Most of that search ran on a quicker network that we taught to copy the potential, which then refined the lowest. All structures are closed shells, so no path by way of radicals, or of the solid's own electrons and holes, was searched.", "structures_and_vibrations": "B3LYP-D4 in PySCF, in a C-PCM continuum of water with SMD's radii (but at least 2 Å for metals), then converged the lowest candidates, followed each saddle downhill to both its ends by relaxations in short steps, and gave the vibrations, by differences of its forces. Its basis is def2-SVP on H to F, and def2-TZVP on heavier atoms without the main groups' f functions, with diffuse functions on N, chalcogens and halogens. Every structure, vibration and energy here is from DFT or beyond. ", "energies": "Final energies are single points by PySCF, in the def2-TZVPD basis with density fitting, in SMD's continuum of water at 25 °C, with SMD18's radii for Br and I and at least 2 Å for each metal. Elements past Kr have def2's scalar-relativistic core potentials, and there is no other relativity, no spin–orbit coupling and no counterpoise correction. The second continuum is C-PCM, with 1.2 times the van der Waals radii (1.32 Å for H, and at least 2.4 Å for metals) and no surface tensions. The values in a vacuum are on the same structures. There most ions with two or more negative charges don't bind their last electrons, which only the basis holds in. CCSD(T) is a composite estimate of its basis limit in a vacuum, with ωB97M-V's solvation energy added: Hartree–Fock in quadruple zeta, MP2's correlation extrapolated from triple and quadruple zeta (both by PySCF), and Psi4's DLPNO-CCSD(T) less its local MP2 in triple zeta, with its normal cut-offs, but for a tight one on pairs and looser ones on triples. The bases are jun-cc-pV(n+d)Z for H, B to F and Al to Cl, cc-pwCVnZ for the d block, and aug-cc-pwCVnZ less its highest diffuse shell for the heavier p block, with core potentials from Cu on. The d block's outer cores and the heavier p block's d shells are correlated, and other cores are frozen. On 14 small reactions of ours, the local approximation was 0.014 eV (0.6% of their mean size) from canonical CCSD(T) on average, and at most 0.04 eV (3%), and bound every complex a little too weakly.", "charges_and_bond_orders": "Charges, Wiberg's bond orders (both in intrinsic atomic orbitals) and frontier levels are ωB97M-V's in SMD. Atoms are numbered by their lines in that point's own structure, and angles are in degrees.", "free_energies": "A free energy adds to each method's energy the zero-point and thermal terms of a rigid rotor and harmonic oscillator, with Grimme's free-rotor entropy for soft modes, at 1 mol/L. Each state is the lowest arrangement that was found for it, with no symmetry number or entropy of conformers, so values are for one bond. Changes of conformer and of hydrogen bonds, the moves of protons away from an intermediate's centre or within the reactants' and products' complexes, and a metal's uptake of water are all taken to be fast.", "barriers_and_rates": "The barrier is the largest rise in free energy along the path, from the separate reactants, their complex, or any intermediate that is reached before that rise's top. B3LYP-D4, with estimated thermal terms, judges which minima off the path are so reached. But where such a minimum seemed deep enough to raise the barrier, and its way in lay within about 30 kJ/mol of that top, ωB97M-V at 25 °C settles it for all methods. Every method's barrier is along the path that is lowest by ωB97M-V, which needn't be its own lowest. Rates are Eyring's, with no tunnelling or recrossing. The continuum is that of pure water at 25 °C at every temperature, which is a rough stand-in for a hot or concentrated bath, and its own entropy is counted in the energy. Bringing molecules together costs a gas's entropy here, so a barrier from the separate reactants probably grows too fast with temperature, by roughly 15 kJ/mol in 100 K, and these rates give no reliable activation energy."}, "known_errors": "These calculations missed their check against measurements, in every method. On 31 measured rates of molecules in water, ωB97M-V's barriers are 13 kJ/mol (17%) off on average, which is over a hundredfold in rate. It orders 49 of 53 clearly different pairs of molecules' rates rightly, but its differences are about as far off as the measured ones are large. Against 19 etch rates of Si, Ge and their compounds, each taken as one site's barrier, it's 27 kJ/mol (30%) off, and orders only 16 of 21 clear pairs rightly, so it doesn't predict selectivities. Its 22 activation energies are 30 kJ/mol (51%) too low on average. No molecule tested an oxidation, fluoride's attack on Si, or any bond of Si or Ge but Si–O, and nothing tested HfO₂, ZrO₂, a low-k film or any III–V compound but AlN. In our own tests, three new searches in place of the one, with an earlier and less thorough way of following them up, moved 102 barriers by 4 kJ/mol (6%) on average, 13 of them by over 10, and by at most 26. Converging and vibrating the structures again in a triple-zeta basis on every atom moved 21 smaller cases' barriers by 1.2 kJ/mol (1.4%) on average, and by at most 4. The forces leave out the grid's response. Adding it, on a finer grid, moved 34 structures' free energies by 0.3 kJ/mol on average (0.4% of a typical barrier), and by at most 3.", "separate_reactants": {"about": "The zero of every level is the cluster alone at 1 mol/L, and the etchant together with its waters at 1 mol/L, each in the continuum.", "cluster": {"centre": "Ge2", "centre's_charge": 1.64, "centre's_neighbours": [{"atoms": "Ge2–Cl5", "group": "Cl, which leaves", "length_ang": 2.171, "bond_order": 0.84, "charge": -0.35, "hydrogen_bonds_accepted": 0}, {"atoms": "Ge2–O1", "group": "OH", "length_ang": 1.762, "bond_order": 0.8, "charge": -0.85, "hydrogen_bonds_accepted": 0, "angle_from_the_leaving_atom": 112}, {"atoms": "Ge2–O3", "group": "OH", "length_ang": 1.767, "bond_order": 0.79, "charge": -0.86, "hydrogen_bonds_accepted": 0, "angle_from_the_leaving_atom": 110}, {"atoms": "Ge2–O4", "group": "OH", "length_ang": 1.772, "bond_order": 0.78, "charge": -0.86, "hydrogen_bonds_accepted": 0, "angle_from_the_leaving_atom": 109}], "highest_filled_eV": -11.541, "lowest_empty_eV": 0.35}, "etchant_with_its_waters": {"molecules": "H₂O₂ + 3 H₂O", "highest_filled_eV": -10.452}}, "mechanism": "associative: the centre takes a new group, and the bond breaks afterwards", "lowest_path_found": [{"point": "the reactants' complex", "molecules": "GeH₃O₃Cl + H₂O₂ + 3 H₂O", "free_energy_at_25_C_kJ_per_mol": {"ωB97M-V": 16.7, "PBE0-D3(BJ)": 12.5, "r²SCAN-D4": 10.2, "LC-ωPBE-D3(BJ)": 19.1, "ωB97M-V in C-PCM": 16.0}, "energy_without_thermal_terms_by_ωB97M-V_kJ_per_mol": -47.6, "centre": "Ge2", "centre's_charge": 1.61, "centre's_neighbours": [{"atoms": "Ge2–Cl5", "group": "Cl, which leaves", "length_ang": 2.166, "bond_order": 0.85, "charge": -0.35, "hydrogen_bonds_accepted": 0}, {"atoms": "Ge2–O1", "group": "OH", "length_ang": 1.763, "bond_order": 0.81, "charge": -0.88, "hydrogen_bonds_accepted": 0, "angle_from_the_leaving_atom": 104}, {"atoms": "Ge2–O3", "group": "OH", "length_ang": 1.776, "bond_order": 0.76, "charge": -0.85, "hydrogen_bonds_accepted": 1, "angle_from_the_leaving_atom": 110}, {"atoms": "Ge2–O4", "group": "OH", "length_ang": 1.767, "bond_order": 0.8, "charge": -0.88, "hydrogen_bonds_accepted": 0, "angle_from_the_leaving_atom": 107}]}, {"point": "saddle 1", "what": "Between the two ends of its descents, Ge2–O6 forms and H15 moves from O6 to O8.", "unstable_mode_per_cm": "356i", "that_mode_mostly_changes": ["O6–H15", "O8–H15"], "free_energy_at_25_C_kJ_per_mol": {"ωB97M-V": 42.9, "PBE0-D3(BJ)": 40.4, "r²SCAN-D4": 24.9, "LC-ωPBE-D3(BJ)": 46.1, "ωB97M-V in C-PCM": 43.0}, "energy_without_thermal_terms_by_ωB97M-V_kJ_per_mol": -20.6, "centre": "Ge2", "centre's_charge": 1.59, "centre's_neighbours": [{"atoms": "Ge2–Cl5", "group": "Cl, which leaves", "length_ang": 2.273, "bond_order": 0.69, "charge": -0.46, "hydrogen_bonds_accepted": 0}, {"atoms": "Ge2–O1", "group": "OH", "length_ang": 1.791, "bond_order": 0.76, "charge": -0.86, "hydrogen_bonds_accepted": 0, "angle_from_the_leaving_atom": 93}, {"atoms": "Ge2–O3", "group": "OH", "length_ang": 1.815, "bond_order": 0.69, "charge": -0.83, "hydrogen_bonds_accepted": 1, "angle_from_the_leaving_atom": 94}, {"atoms": "Ge2–O4", "group": "OH", "length_ang": 1.802, "bond_order": 0.71, "charge": -0.83, "hydrogen_bonds_accepted": 1, "angle_from_the_leaving_atom": 92}, {"atoms": "Ge2–O6", "group": "O(O)", "length_ang": 2.034, "bond_order": 0.4, "charge": -0.44, "hydrogen_bonds_accepted": 1, "angle_from_the_leaving_atom": 176}], "other_changing_bonds": [{"atoms": "O6–H15", "length_ang": 1.262, "bond_order": 0.37}, {"atoms": "O8–H15", "length_ang": 1.16, "bond_order": 0.47}]}, {"point": "intermediate 1", "what": "an adduct", "molecules": "GeH₄O₅Cl⁻ + H₃O⁺ + 2 H₂O", "free_energy_at_25_C_kJ_per_mol": {"ωB97M-V": 35.5, "PBE0-D3(BJ)": 32.5, "r²SCAN-D4": 18.9, "LC-ωPBE-D3(BJ)": 40.3, "ωB97M-V in C-PCM": 30.3}, "energy_without_thermal_terms_by_ωB97M-V_kJ_per_mol": -31.1, "centre": "Ge2", "centre's_charge": 1.61, "centre's_neighbours": [{"atoms": "Ge2–Cl5", "group": "Cl, which leaves", "length_ang": 2.397, "bond_order": 0.56, "charge": -0.54, "hydrogen_bonds_accepted": 0}, {"atoms": "Ge2–O1", "group": "OH", "length_ang": 1.809, "bond_order": 0.7, "charge": -0.83, "hydrogen_bonds_accepted": 1, "angle_from_the_leaving_atom": 90}, {"atoms": "Ge2–O3", "group": "OH", "length_ang": 1.795, "bond_order": 0.75, "charge": -0.87, "hydrogen_bonds_accepted": 0, "angle_from_the_leaving_atom": 91}, {"atoms": "Ge2–O4", "group": "OH", "length_ang": 1.807, "bond_order": 0.71, "charge": -0.83, "hydrogen_bonds_accepted": 1, "angle_from_the_leaving_atom": 91}, {"atoms": "Ge2–O7", "group": "O(O)", "length_ang": 1.915, "bond_order": 0.51, "charge": -0.49, "hydrogen_bonds_accepted": 1, "angle_from_the_leaving_atom": 176}]}, {"point": "saddle 2", "what": "Between the two ends of its descents, Ge2–Cl5 breaks.", "unstable_mode_per_cm": "79i", "that_mode_mostly_changes": ["Ge2–Cl5"], "free_energy_at_25_C_kJ_per_mol": {"ωB97M-V": 51.4, "PBE0-D3(BJ)": 44.7, "r²SCAN-D4": 34.1, "LC-ωPBE-D3(BJ)": 56.4, "ωB97M-V in C-PCM": 46.6}, "energy_without_thermal_terms_by_ωB97M-V_kJ_per_mol": -17.2, "centre": "Ge2", "centre's_charge": 1.69, "centre's_neighbours": [{"atoms": "Ge2–Cl5", "group": "Cl, which leaves", "length_ang": 2.813, "bond_order": 0.25, "charge": -0.66, "hydrogen_bonds_accepted": 1}, {"atoms": "Ge2–O1", "group": "OH", "length_ang": 1.796, "bond_order": 0.72, "charge": -0.81, "hydrogen_bonds_accepted": 1, "angle_from_the_leaving_atom": 81}, {"atoms": "Ge2–O3", "group": "OH", "length_ang": 1.8, "bond_order": 0.71, "charge": -0.84, "hydrogen_bonds_accepted": 1, "angle_from_the_leaving_atom": 177}, {"atoms": "Ge2–O4", "group": "OH", "length_ang": 1.777, "bond_order": 0.79, "charge": -0.85, "hydrogen_bonds_accepted": 0, "angle_from_the_leaving_atom": 81}, {"atoms": "Ge2–O7", "group": "O(O)", "length_ang": 1.831, "bond_order": 0.69, "charge": -0.5, "hydrogen_bonds_accepted": 0, "angle_from_the_leaving_atom": 84}]}, {"point": "the products' complex", "molecules": "GeH₄O₅ + Cl⁻ + H₃O⁺ + 2 H₂O", "free_energy_at_25_C_kJ_per_mol": {"ωB97M-V": 35.6, "PBE0-D3(BJ)": 28.8, "r²SCAN-D4": 20.1, "LC-ωPBE-D3(BJ)": 38.9, "ωB97M-V in C-PCM": 41.1}, "energy_without_thermal_terms_by_ωB97M-V_kJ_per_mol": -29.1, "centre": "Ge2", "centre's_charge": 1.8, "centre's_neighbours": [{"atoms": "Ge2–Cl5", "group": "Cl, which leaves", "length_ang": 4.591, "bond_order": 0, "charge": -0.73, "hydrogen_bonds_accepted": 3}, {"atoms": "Ge2–O1", "group": "OH", "length_ang": 1.764, "bond_order": 0.81, "charge": -0.85, "hydrogen_bonds_accepted": 0}, {"atoms": "Ge2–O3", "group": "OH", "length_ang": 1.75, "bond_order": 0.84, "charge": -0.87, "hydrogen_bonds_accepted": 0}, {"atoms": "Ge2–O4", "group": "OH", "length_ang": 1.793, "bond_order": 0.71, "charge": -0.83, "hydrogen_bonds_accepted": 1}, {"atoms": "Ge2–O6", "group": "O(O)", "length_ang": 1.813, "bond_order": 0.68, "charge": -0.53, "hydrogen_bonds_accepted": 0}]}], "barrier": {"at_25_C_kJ_per_mol": {"ωB97M-V": 51.4, "PBE0-D3(BJ)": 44.7, "r²SCAN-D4": 34.1, "LC-ωPBE-D3(BJ)": 56.4, "ωB97M-V in C-PCM": 46.6}, "range_over_the_methods_kJ_per_mol": 22.3, "that_range_as_percent_of_ωB97M-V's_barrier": 43, "by_ωB97M-V_it_runs": "from the separate reactants to saddle 2", "its_parts_by_ωB97M-V_kJ_per_mol": {"energy_in_a_vacuum": -71.7, "the_continuum": 54.5, "zero_point_energy": 9.7, "thermal_enthalpy": -6.1, "minus_T_times_entropy": 64.9}, "the_same_rise_by_the_structures'_B3LYP-D4_kJ_per_mol": 45.6}, "rates": [{"celsius": 25, "barrier_by_ωB97M-V_kJ_per_mol": 51.4, "log10_of_the_rate_per_second_with_1_mol_per_L_of_etchant": {"ωB97M-V": 3.8, "PBE0-D3(BJ)": 5.0, "r²SCAN-D4": 6.8, "LC-ωPBE-D3(BJ)": 2.9, "ωB97M-V in C-PCM": 4.6}, "log10_of_the_dilute_rate_constant_from_the_separate_reactants_by_ωB97M-V_L_per_mol_s": 3.8}, {"celsius": 80, "barrier_by_ωB97M-V_kJ_per_mol": 63.8, "log10_of_the_rate_per_second_with_1_mol_per_L_of_etchant": {"ωB97M-V": 3.4, "PBE0-D3(BJ)": 4.4, "r²SCAN-D4": 6.0, "LC-ωPBE-D3(BJ)": 2.7, "ωB97M-V in C-PCM": 4.1}}], "net_reaction": {"about": "That bond's reaction with the neutral reagent, between separate molecules in the continuum with no explicit water, each at 1 mol/L but for water, which is pure. Against eight measured equilibria, ωB97M-V's net reactions are 28 kJ/mol (109%) too favourable for the four in which HF replaces a borate's OH, and 6 (47%) off on average for the rest.", "smiles": "OO + [OH][Ge]([OH])([OH])[Cl] >> Cl + O[O][Ge]([OH])([OH])[OH]", "free_energy_at_25_C_kJ_per_mol": {"ωB97M-V": 47.7, "PBE0-D3(BJ)": 53.5, "r²SCAN-D4": 45.9, "LC-ωPBE-D3(BJ)": 48.4, "CCSD(T)": 44.6, "ωB97M-V in C-PCM": 42.3}, "energy_without_thermal_terms_by_ωB97M-V_kJ_per_mol": 51.6}, "other_saddles_or_held_points": {"about": "These are the structures' own B3LYP-D4 energies, with no thermal terms, above the reactants' complex. None is on the paths above.", "list": [{"between": ["the reactants' complex", "an adduct"], "is_a_saddle": true, "energy_kJ_per_mol": 30.7, "changing_bonds_ang": ["Ge–O 2.66"]}, {"between": ["intermediate 1", "an adduct"], "is_a_saddle": true, "energy_kJ_per_mol": 33.7, "changing_bonds_ang": ["O–H 1.23", "O–H 1.19"]}, {"between": ["the reactants' complex", "the products' complex"], "is_a_saddle": true, "energy_kJ_per_mol": 56.4, "changing_bonds_ang": ["Ge–Cl 2.96", "O–H 1.10", "O–H 1.35"]}]}, "starts_in_the_search": 10376, "series": ["Ge(OH)₃ bound to a bridge or a halogen, in which what changes is the group that leaves", "Ge(OH)₃–Cl with each etchant"], "structures_ang": {"the separate cluster": ["O 0.590 1.147 -1.328", "Ge 0.147 0.067 -0.007", "O 0.781 -1.487 -0.559", "O -1.613 0.130 0.190", "Cl 1.104 0.650 1.852", "H 0.267 2.055 -1.202", "H 0.659 -2.202 0.088", "H -1.935 -0.360 0.966"], "the reactants' complex": ["O 1.216 1.099 2.109", "Ge 0.488 -0.465 1.747", "O -1.204 -0.218 1.267", "O 1.390 -1.424 0.569", "Cl 0.573 -1.534 3.629", "O -0.478 1.365 -1.570", "O -1.564 1.660 -0.673", "O 1.559 2.528 -0.208", "O -0.058 -1.340 -1.726", "O -2.110 -2.284 -0.161", "H 1.360 1.637 1.289", "H -1.594 -1.031 0.829", "H 0.285 -1.599 -2.595", "H -1.419 -2.116 -0.844", "H 0.299 1.812 -1.137", "H -1.455 0.977 0.042", "H 2.440 2.412 -0.602", "H -0.220 -0.364 -1.768", "H 0.926 -1.448 -0.310", "H 1.454 3.488 -0.102", "H -1.891 -3.152 0.214"], "saddle 1": ["O -0.321 -3.168 -0.404", "Ge -0.184 -1.508 0.254", "O -1.649 -0.436 0.236", "O 1.437 -0.824 0.645", "Cl -0.497 -2.193 2.399", "O 0.094 -0.764 -1.619", "O -1.103 -0.875 -2.416", "O 0.580 1.605 -1.702", "O 1.319 1.482 2.203", "O -0.674 2.190 0.449", "H -0.193 -3.166 -1.367", "H -2.278 -0.670 0.938", "H 1.035 1.257 3.102", "H 0.000 2.051 1.161", "H 0.393 0.461 -1.679", "H -1.790 -0.551 -1.795", "H 0.120 1.946 -0.843", "H 1.417 0.617 1.742", "H 1.937 -0.566 -0.147", "H 1.533 1.769 -1.603", "H -1.177 1.344 0.444"], "intermediate 1": ["O 0.691 -1.731 -0.534", "Ge -0.634 -1.279 0.611", "O -2.174 -2.201 0.643", "O -0.442 0.155 1.693", "Cl 0.315 -2.703 2.290", "O -2.493 0.519 -0.401", "O -1.299 -0.181 -0.810", "O 0.377 2.612 0.840", "O 2.253 0.090 -1.845", "O 0.274 1.684 -1.543", "H 1.251 -2.419 -0.139", "H -2.143 -2.889 1.327", "H -0.106 -0.113 2.564", "H -3.195 -0.030 -0.794", "H 3.034 0.306 -1.312", "H 0.111 1.747 1.245", "H 1.267 2.797 1.178", "H 1.781 -0.625 -1.348", "H 1.142 1.161 -1.710", "H -0.403 0.938 -1.317", "H 0.392 2.161 -0.640"], "saddle 2": ["O 0.289 -1.331 0.798", "Ge 1.099 0.242 1.109", "O 2.126 0.413 -0.359", "O 2.358 0.334 2.359", "Cl -0.523 0.116 3.405", "O -1.284 1.726 1.064", "O 0.110 1.732 0.715", "O -0.939 -1.314 -1.530", "O 0.978 -0.172 -2.748", "O -2.601 0.543 -1.039", "H -0.299 -1.555 1.542", "H 3.033 0.094 -0.222", "H 1.947 0.289 3.240", "H -1.295 1.316 1.975", "H -3.474 0.224 -0.762", "H -0.507 -1.439 -0.629", "H -1.661 -0.585 -1.375", "H 1.501 0.060 -1.937", "H -0.193 -0.884 -2.108", "H 1.539 -0.776 -3.260", "H -2.204 0.966 -0.238"], "the products' complex": ["O -0.894 -2.719 -2.418", "Ge -0.644 -1.388 -1.287", "O -0.559 0.041 -2.293", "O -1.955 -1.182 -0.081", "Cl 2.750 1.273 0.288", "O 0.797 -1.638 -0.215", "O 2.013 -1.426 -0.979", "O 0.827 0.347 2.589", "O -0.083 2.130 -0.594", "O -1.303 0.946 1.355", "H -0.829 -3.591 -1.995", "H -0.406 0.862 -1.759", "H -2.174 -1.992 0.412", "H -0.913 1.506 0.596", "H 1.518 0.630 1.940", "H 2.306 -0.542 -0.622", "H -0.471 0.682 1.926", "H -0.191 3.070 -0.808", "H 0.871 1.999 -0.349", "H 0.979 0.886 3.382", "H -1.639 0.106 0.914"]}, "run_times": ["search by a learned potential (OrbMol-v2) plus a model of solvation, 2 runs (13 to 21 atoms): 121 to 1,331 s each on 16 vCPUs (AMD EPYC).", "convergence of saddles, with the descents to their ends, by B3LYP-D4 in C-PCM water, in PySCF, 8 runs (21 atoms): 197 to 1,039 s each on 8 vCPUs (AMD EPYC, Intel Xeon).", "relaxation of the lowest candidates by B3LYP-D4 in C-PCM water, in PySCF, 3 runs (21 atoms): 238 to 651 s each on 8 vCPUs (AMD EPYC).", "vibrations by B3LYP-D4 in C-PCM water, in PySCF, 5 runs (21 atoms): 388 to 560 s each on 16 vCPUs (AMD EPYC).", "def2-TZVPD single points in PySCF, in four functionals in SMD water, and in ωB97M-V also in C-PCM and a vacuum, 13 runs (2 to 21 atoms): 9 to 719 s each on 4 vCPUs (AMD EPYC, Intel Xeon).", "search by a learned potential (OrbMol-v2) plus a model of solvation, 4 runs (2 to 10 atoms): 9 to 186 s each on 4 vCPUs (AMD EPYC).", "relaxation of the lowest candidates by B3LYP-D4 in C-PCM water, in PySCF, 5 runs (2 to 13 atoms): 16 to 130 s each on 4 vCPUs (AMD EPYC).", "vibrations by B3LYP-D4 in C-PCM water, in PySCF, 5 runs (2 to 13 atoms): 7 to 184 s each on 4 vCPUs (AMD EPYC, Intel Xeon)."]}